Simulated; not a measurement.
{"formula": "KC6O3NH2Cl2", "space_group": "P-1", "property": "Seebeck coefficient against doping and temperature", "of": {"carriers": "electrons"}, "method": {"name": "Boltzmann equation at a constant relaxation time, on r²SCAN's bands with spin–orbit coupling and without rVV10", "program": "The DFT code and BoltzTraP2 26.3.1", "known_error": "In our only tests with gaps over 1 eV in r²SCAN, on three oxides and TiCoSb, whose gaps reach 2.2 eV, it fell short of all 14 measured coefficients, typically by a third. Our checks add no k-points between the lines that a note describes, so a value can occasionally be off by several times what they show, above all where many bands cross near an edge, as in a supercell."}, "notes": ["Each mass is that of one parabolic band with as many electrons and the same conductivity or Seebeck coefficient.", "The values without an axis are for grains of all orientations side by side. In so low a symmetry the axes are the conductivity's principal ones, which are found anew at each doping and temperature.", "While one sign of carrier conducts, the coefficient depends on how the relaxation time changes with energy, and not on its length. The second set of values has scattering in proportion to the density of states, which in doped crystals missed measurements by more, nearly always falling short, and sometimes had the wrong sign.", "The highest power factor is sought among the dopings of 10¹⁷ to 10²¹ per cm³ that give the coefficient the carriers' own sign, and leave the Fermi level within 0.5 eV of the gap.", "Doping only moves the Fermi level in the static crystal's bands, which is crude at 10²¹ per cm³. Phonon drag and polarons are left out, and whether the crystal can be so doped or so heated isn't calculated.", "The remaining notes are on the crystal's structure and ground state.", "The gap in r²SCAN+rVV10 is typically 20 to 30% too narrow, by our tests."], "caution": "Some of these results are doubtful; see the notes after them.", "values": {"net_doping_per_cm3": [1e+18, 1e+19, 1e+20, 1e+21], "seebeck_coefficient_microvolt_per_K": {"300 K": [-696, -498, -302, -116], "600 K": [-757, -558, -360, -159], "900 K": [-627, -574, -377, -173]}, "seebeck_coefficient_with_scattering_by_density_of_states_microvolt_per_K": {"300 K": [-630, -432, -235, -51], "600 K": [-715, -516, -318, -121], "900 K": [-372, -544, -350, -148]}, "seebeck_coefficient_by_axis_microvolt_per_K": {"best conducting": {"300 K": [-690, -492, -295, -111], "600 K": [-755, -556, -358, -159], "900 K": [-670, -575, -377, -174]}, "second": {"300 K": [-706, -507, -311, -123], "600 K": [-762, -563, -365, -163], "900 K": [-653, -577, -379, -175]}, "third": {"300 K": [-705, -507, -310, -116], "600 K": [-752, -554, -355, -151], "900 K": [-411, -564, -370, -165]}}, "conductivity_over_relaxation_time_1e18_per_ohm_m_s": {"300 K": [0.0027, 0.027, 0.26, 1.8], "600 K": [0.0012, 0.012, 0.12, 1.0], "900 K": [0.00086, 0.0079, 0.078, 0.68]}, "conductivity_over_relaxation_time_by_axis_1e18_per_ohm_m_s": {"best conducting": {"300 K": [0.0047, 0.047, 0.45, 3.1], "600 K": [0.0021, 0.021, 0.2, 1.7], "900 K": [0.0014, 0.013, 0.13, 1.1]}, "second": {"300 K": [0.0023, 0.023, 0.22, 1.6], "600 K": [0.0011, 0.011, 0.11, 0.92], "900 K": [0.00078, 0.0073, 0.072, 0.63]}, "third": {"300 K": [0.001, 0.01, 0.1, 0.74], "600 K": [0.00048, 0.0048, 0.047, 0.39], "900 K": [0.00038, 0.003, 0.029, 0.25]}}, "undoped_seebeck_coefficient_microvolt_per_K": {"900 K": 764}, "undoped_seebeck_coefficient_with_scattering_by_density_of_states_microvolt_per_K": {"900 K": 852}, "undoped_seebeck_coefficient_by_axis_microvolt_per_K": {"best conducting": {"900 K": 854}, "second": {"900 K": 725}, "third": {"900 K": -629}}, "undoped_conductivity_over_relaxation_time_1e18_per_ohm_m_s": {"900 K": 0.00081}, "undoped_conductivity_over_relaxation_time_by_axis_1e18_per_ohm_m_s": {"best conducting": {"900 K": 0.0017}, "second": {"900 K": 0.00069}, "third": {"900 K": 8.9e-05}}, "undoped_carriers_of_each_sign_per_cm3": {"900 K": 9e+16}, "fermi_level_above_the_conduction_band_bottom_eV": {"300 K": [-0.16, -0.1, -0.04, 0.03], "600 K": [-0.38, -0.26, -0.14, -0.02], "900 K": [-0.61, -0.44, -0.26, -0.07]}, "conductivity_mass_in_electron_masses": {"300 K": [10, 10, 11, 16], "600 K": [23, 23, 24, 28], "900 K": [36, 36, 36, 42]}, "seebeck_mass_in_electron_masses": {"300 K": [4.8, 4.8, 4.8, 4.3], "600 K": [3.8, 3.8, 3.8, 3.3], "900 K": [2.9, 2.9, 2.9, 2.5]}, "highest_power_factor_over_relaxation_time_1e10_W_per_m_K2_s": {"300 K": 3.2, "600 K": 2.7, "900 K": 2.1}, "doping_at_that_power_factor_per_cm3": {"300 K": 4e+20, "600 K": 6e+20, "900 K": 7e+20}, "seebeck_coefficient_at_that_power_factor_microvolt_per_K": {"300 K": -191, "600 K": -200, "900 K": -204}, "gap_of_these_bands_eV": 1.51}, "structure": {"cell": {"a": 4.321, "b": 6.66, "c": 14.718, "alpha": 88.63, "beta": 81.11, "gamma": 77.17}, "sites": [["K", "2i", 0.1753, 0.2, 0.4474], ["C", "2i", 0.1415, 0.9765, 0.7765], ["C", "2i", 0.1683, 0.0343, 0.8629], ["C", "2i", 0.2543, 0.0741, 0.693], ["C", "2i", 0.3163, 0.1984, 0.8734], ["C", "2i", 0.4188, 0.2339, 0.7097], ["C", "2i", 0.4423, 0.2959, 0.7987], ["O", "2i", 0.2116, 0.0173, 0.6156], ["O", "2i", 0.2809, 0.5346, 0.3474], ["O", "2i", 0.4221, 0.7211, 0.4452], ["N", "2i", 0.4245, 0.6689, 0.364], ["H", "2i", 0.0773, 0.9535, 0.9222], ["H", "2i", 0.4357, 0.5819, 0.1937], ["Cl", "2i", -0.0301, 0.7699, 0.7631], ["Cl", "2i", 0.3469, 0.272, 0.9832]], "relaxed_in": "r²SCAN+rVV10", "starting_structure": "a measured one from the Crystallography Open Database"}, "ground_state": {"method": "r²SCAN+rVV10", "program": "dft", "energy_above_hull_meV_per_atom": 484, "magnetic_order": "none"}, "notes_on_the_results": {"notes": ["The undoped crystal's own electrons and holes change the coefficient by 10 μV/K or more up to 10¹⁸ per cm³ at 900 K, and the second set's often at heavier doping and lower temperature too. Those values hang on the gap, and on giving electrons and holes the same relaxation time. r²SCAN usually makes a gap too narrow. HSE06 gives these bands a gap of 2.19 eV.", "The electrons are so heavy that they may hop rather than move in bands, which the calculation assumes.", "The bands have a gap of 1.51 eV, against a gap of 1.51 eV without spin–orbit coupling.", "The sums count the calculated bands' states within 1.2 eV of the band edges, with BoltzTraP2's limit on the Fermi function's argument (fd._FD_XMAX) set to 60. For the second set, our script finds the mean squared velocity at each energy in bins of 0.005 meV, on up to eight randomly shifted k-meshes.", "BoltzTraP2 interpolated the bands from 708 k-points that symmetry leaves distinct, and misses further points near the edges by about 1 meV. The crystal's lattice planes lie up to 14.5 Å apart, so each k-point near a band edge was put on a line of 16 across the zone, at right angles to those planes. As a check, the sums were repeated with lines of half as many, and with a Fourier series that is smoother from one line to the next, each time with other random shifts. That changes the given tables of Seebeck coefficients and conductivities by 4% or less, with a coefficient's size taken as at least 86 μV/K and at most 500.", "The undoped values hang on the gap, and the coefficient above all on the assumption that electrons and holes have the same relaxation time. At 900 K they hold only for a perfect crystal, since a real one's defects can outnumber so few carriers. At 300 and 600 K so few carriers cross the gap that they aren't given.", "The remaining notes are on the crystal's structure and ground state.", "Its volume ends 7% smaller than in the measured structure from which it began. The calculation leaves out thermal and zero-point expansion."]}, "run_times": {"this_property": ["r²SCAN single point, 2 runs (30 atoms): 8 s (30 k-points) and 19 s (120 k-points) on 16 vCPUs (AMD EPYC).", "r²SCAN single point with band energies, 2 runs (30 atoms, 30 k-points): 10 s (bands at 7 k-points) and 13 s (bands at 78 k-points) on 16 vCPUs (AMD EPYC).", "r²SCAN+SOC single point with band energies, 2 runs (30 atoms, 30 k-points): 71 s (bands at 82 k-points) and 82 s (bands at 62 k-points) on 16 vCPUs (Intel Xeon).", "r²SCAN+SOC single point with band energies, 3 runs (30 atoms, 30 k-points): from 98 s to 3.5 min (both of those: bands at 199 k-points) on 16 vCPUs (Intel Xeon), summing to 8.7 min.", "BoltzTraP2, band interpolation and Boltzmann transport, 3 runs (30 atoms, 5 bands): from 6 s (356 irreducible k-points) to 22 s (708 irreducible k-points) on 4 vCPUs (AMD EPYC), summing to 49 s.", "Together these used 3.3 vCPU-hours."]}}